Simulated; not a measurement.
{"defect": "La in place of Si", "place": "6.1 Å into the amorphous SiO₂ from interface 1, amorphous La₂O₃ under amorphous SiO₂", "stack": "amorphous La₂O₃ on amorphous SiO₂", "series": ["La on the Si site of amorphous SiO₂ in a stack of amorphous La₂O₃ on amorphous SiO₂, by its depth at interface 1, amorphous La₂O₃ under amorphous SiO₂"], "model": "The clean cell has 195 atoms and is 11.0 × 11.0 Å in the plane. It repeats 13 Å of amorphous La₂O₃ and 13 Å of amorphous SiO₂, with no vacuum. The periodic stack has 13 Å of amorphous La₂O₃ and 13 Å of amorphous SiO₂, with two abrupt interfaces and no hydrogen. Both glasses were melted and quenched together, with walls to keep their cations from mixing, on the learned potential NEP89, and then annealed on the learned potential PET-MAD, while a restraint kept the layers from polarising along the normal. This one was chosen from 8 that r²SCAN relaxed, by their energies, gaps, built-in fields and odd coordinations. r²SCAN aged it by keeping whichever of 280 local disturbances lowered it, and relaxed its atoms and its period at a fixed area. It is one model of many possible local structures.", "method": "Plane-wave PAW DFT in our DFT code, with waves that fade out about a cutoff of 510 eV and end at 561, the one k-point (¼, ¼, ¼) and 0.01 eV of Gaussian smearing. The meta-GGA r²SCAN and the screened hybrid HSE06 each relaxed all the atoms, at a fixed lattice. The learned potential PET-MAD, which knows no charge, relaxed 46 starts near this site and proposed 12 forms. Rough neutral single points, and then the relaxed states' orbitals, suggested which charges could be stable with the Fermi level between about -1.6 and 5.5 eV on HSE06's scale below. No charge past ±4 was tried, nor past ±2 in a cell that differs from the clean one only by an O atom or an added H. r²SCAN relaxed the likeliest forms, and some that were built by rule, with the charge +4, +3, +1, 0 or −1. In each charge that it held, it also relaxed any new form among the lowest two that another learned potential found from those forms and 32 or more distortions. That search had two rounds, whose starts and forms are counted together, repeats included. The second had more and other distortions, and handed up to twice as many forms to r²SCAN. HSE06 relaxed the lowest of them and further starts, with the charge 0 or −1. Each charge's lowest state was then solved again, in every functional, with a free spin and a search for lower electronic states. A charge counts only if it stays at the defect. Its periodic images are removed by this study's own solution of Komsa and Pasquarello's model, with a Gaussian charge and a fitted dipole between layers of calculated permittivity, lined up at the far atoms. As a check, HSE06 relaxed each state again in a cell of twice the area, without that search. A layer's band edges are calculated apart, in the same functional on a k-mesh, and lined up by the potential at its inner atoms. They are the bulk material's, and lack a thin layer's confinement, though a monolayer's are those of the lone sheet. A crystal's have r²SCAN's shift from spin–orbit coupling, which nothing else has, and a glass's lie in the tails of its bands. No energy has vibrations or temperature.", "known_errors": "Against 10 measured levels of dangling bonds at Si and SiC under SiO₂, HSE06 was 0.58 eV off on average (28% of the gap). That failed our check, as it did no better between like cases than predicting no change. On Si its +1/0 levels were on average 0.31 eV too low (28%), and its 0/−1 levels 0.13 eV too high (12%). On SiC those of a C adatom over a second-layer C, which may not be the measured centre, were 2.01 eV too high (62%). Against 46 measured levels of main-group defects in bulk crystals, placed in the middle of such stacks' channels, HSE06 gave a value for 43, and was 0.13 eV off on average (7% of the gap). That missed our marks, but beat predicting no change between like cases. Against 24 measured levels of transition metals placed likewise, HSE06 was 0.18 eV off on average (13% of the gap). That passed our check. Against 9 measured levels in insulators, which are less surely assigned, HSE06 gave a value for 7, and was 0.54 eV off on average (8% of the insulator's calculated gap), mostly too low. That missed our marks, but beat predicting no change between like cases. Against 36 measured valence offsets at insulators, HSE06 was 0.73 eV off on average (36% of their size), mostly too low. That missed our marks, but beat predicting no change between like cases. HSE06's isotropic hyperfine couplings were a median of 22% from 9 measured ones. That missed our marks, but beat predicting no change between like cases. A 4×4 k-mesh moved r²SCAN's formation energies of seven defects by up to 0.03 eV (about 1%) in a stack on Si that is 12 Å wide, and a Si vacancy's by 0.18 eV (about 5%) in one of 11 Å. The search for forms had one round unless the method says two, and it can miss a lower one, above all in a glass. After one round, a harder search put some charge over 0.1 eV lower in r²SCAN in 18 of 70 random defects, by 0.55 eV on average (19% of those formation energies) and up to 1.3. After two, a third round did so in 8 of 50 others, by 0.47 eV on average (23% of those formation energies) and up to 1.0. A state with fewer than two unpaired electrons had our DFT code's light search for lower electronic states, and its standard one lowered none of 180 such states. In 139 defects, VASP's r²SCAN levels on the same structures differed by 0.02 eV on average (0.8% of the first layer's HSE06 gap).", "notes": ["In charge −1 the atoms ended in different forms in HSE06 and r²SCAN, so part of their difference is one of structure.", "None of the other charges that were tried gave HSE06 a deep level in that range. This cell can't show a shallow level.", "The defect may have further levels in its own layer's wider gap, since a charge whose orbital lies in the bands of amorphous La₂O₃ can't be kept on it here.", "In the cell of twice the area, the stack rearranged far from the defect in charge −1, so that gives no check."], "conventions": "Edges, levels and orbitals count from each functional's own valence edge of amorphous La₂O₃, where that layer comes nearest to the defect. A formation energy has the Fermi level there, and exchanges atoms with double hcp La and Si. A solid element has its r²SCAN structure, a dense k-mesh, and no spin unless it's Cr, Mn, Fe, Co or Ni. A hybrid's energy for a metal is a doubtful zero, as the program often warned there of an unstable state, and its search lowered Co and Ni by 0.1 to 0.3 eV an atom. Atoms keep their numbers in the clean stack. The near atoms' places count from the defect's centre, with z across the layers. Each is at its periodic image nearest that, so a bond may cross the cell's edge. An IAO charge is an atom's charge in our DFT code's intrinsic atomic orbitals.", "the_site_in_the_clean_stack_in_HSE06": {"atoms": [{"atom": "Si97", "bonds_angstrom": ["O 1.615", "O 1.621", "O 1.624", "O 1.625"], "bond_angles_degrees": [104.9, 107.6, 107.6, 111.1, 112.4, 113.2], "iao_charge": 1.85}]}, "band_edges_eV": {"HSE06": {"amorphous La₂O₃": {"valence": 0.0, "conduction": 4.72}, "amorphous SiO₂": {"valence": -1.99, "conduction": 5.48}}, "HISS": {"amorphous La₂O₃": {"valence": 0.0, "conduction": 5.35}, "amorphous SiO₂": {"valence": -2.28, "conduction": 6.26}}, "TASK": {"amorphous La₂O₃": {"valence": 0.0, "conduction": 4.85}, "amorphous SiO₂": {"valence": -2.06, "conduction": 6.43}}, "r²SCAN": {"amorphous La₂O₃": {"valence": 0.0, "conduction": 3.73}, "amorphous SiO₂": {"valence": -1.84, "conduction": 4.52}}}, "lowest held charges as the Fermi level rises through the gap of amorphous La₂O₃": {"HSE06": ["−1"], "HISS": ["−1"], "TASK": ["−1"], "r²SCAN": ["−1"]}, "charge_states": [{"charge": "−1", "formation_energy_eV": {"HSE06": 2.49, "HISS": 3.1, "r²SCAN": 1.69}, "in_HSE06": {"net_spin_moment_mu_B": 0, "atoms": [{"atom": "La196", "bonds_angstrom": {"O179": 2.207, "O163": 2.232, "O90": 2.249, "O147": 2.26}, "bond_angles_degrees": [88.0, 94.0, 99.6, 115.5, 118.5, 124.5], "iao_charge": 1.31}, {"atom": "La10", "bonds_angstrom": {"O56": 2.284, "O87": 2.306, "O86": 2.424, "O75": 2.425, "O178": 2.441, "O81": 2.727}, "iao_charge": 1.04, "iao_charge_in_the_clean_stack": 1.1}, {"atom": "O195", "bonds_angstrom": {"La3": 2.301, "La16": 2.339, "La22": 2.388}, "bond_angles_degrees": [103.4, 104.1, 152.4], "iao_charge": -0.7, "iao_charge_in_the_clean_stack": -0.72}, {"atom": "La19", "bonds_angstrom": {"O74": 2.345, "O184": 2.422, "O48": 2.447, "O153": 2.448, "O131": 2.52, "O168": 2.562}, "iao_charge": 1.14, "iao_charge_in_the_clean_stack": 1.16}, {"atom": "O177", "bonds_angstrom": {"La7": 2.209, "La4": 2.338, "La28": 2.471}, "bond_angles_degrees": [92.7, 117.1, 135.8], "iao_charge": -0.7, "iao_charge_in_the_clean_stack": -0.7}, {"atom": "La24", "bonds_angstrom": {"O142": 2.334, "O48": 2.335, "O131": 2.372, "O45": 2.405, "O181": 2.721, "O187": 2.862}, "iao_charge": 1.16, "iao_charge_in_the_clean_stack": 1.19}, {"atom": "O62", "bonds_angstrom": {"La15": 2.326, "La12": 2.494, "La34": 2.584}, "bond_angles_degrees": [98.9, 105.9, 134.2], "iao_charge": -0.81, "iao_charge_in_the_clean_stack": -0.8}, {"atom": "La32", "bonds_angstrom": {"O87": 2.303, "O53": 2.366, "O139": 2.399, "O76": 2.472, "O160": 2.646, "O86": 2.785, "O194": 2.844}, "iao_charge": 1.19, "iao_charge_in_the_clean_stack": 1.2}], "new_bonds_angstrom": {"La7–O80": 2.86, "La8–O81": 2.62, "La9–O143": 2.84, "La17–O89": 2.57, "La19–O168": 2.56, "La32–O86": 2.78, "La32–O194": 2.84, "La34–O62": 2.58, "O90–La196": 2.25, "O147–La196": 2.26, "O163–La196": 2.23, "O179–La196": 2.21}, "broken_bonds_angstrom": {"La10–O195": 3.55, "La19–O177": 3.19, "La24–O62": 3.43, "La32–O188": 3.25, "La33–O58": 3.29}, "largest_move_of_a_host_atom_angstrom": {"within 5 Å": 0.95, "beyond": 1.0}, "included_correction_for_periodic_images_eV": 0.03, "near_atoms_angstrom": {"La196": [0.0, 0.0, 0.0], "O179": [2.12, -0.6, -0.14], "O163": [-0.54, -1.93, -0.99], "O90": [-0.7, 1.44, -1.58], "O147": [-1.13, -0.47, 1.9], "Si113": [-0.95, 0.84, -3.01], "O162": [0.15, -0.31, -3.35], "Si103": [2.81, -2.02, -0.28], "Si116": [0.23, -3.3, -1.07], "Si117": [-1.03, -0.7, 3.43], "O135": [1.86, -3.15, -0.96], "O145": [-2.54, 0.35, -3.13], "O152": [-0.14, -4.2, 0.24], "O155": [-0.35, 0.55, 4.18], "O150": [-3.63, 1.87, -1.25], "O127": [3.28, -2.48, 1.23], "O67": [-0.29, -2.07, 3.9], "La7": [-0.18, 1.05, -6.85], "O187": [2.41, 1.94, -6.34], "O181": [4.7, 0.72, -5.95], "O160": [-3.75, 1.35, 7.04], "La15": [2.12, 4.44, -6.49], "O194": [-2.73, 3.71, 7.41], "O177": [0.28, 0.26, -8.86], "O53": [3.88, 3.61, 7.23], "O48": [4.0, -0.99, -8.34], "O74": [0.69, -2.93, -8.99], "La24": [4.14, 1.33, -8.54], "O45": [-5.02, 2.76, -7.95], "La4": [-1.13, -1.4, -9.7], "O62": [3.11, 4.6, -8.59], "La32": [-5.24, 2.96, 8.51], "La19": [2.43, -1.76, -10.05], "O76": [3.87, 1.82, 9.62], "O131": [2.77, 0.71, -10.37], "O139": [-4.01, 1.54, 10.0], "O75": [-2.77, -4.64, 9.48], "O86": [-5.13, -5.28, 8.17], "La28": [0.65, 1.23, -11.1], "La34": [-5.47, 5.39, -8.17], "La12": [1.17, -5.47, -9.85], "O56": [4.07, -3.77, 9.96], "La22": [1.89, -4.42, 10.45], "O142": [-5.27, 1.0, -10.22], "O184": [0.54, -1.28, -11.49], "O168": [2.41, -4.05, -11.2], "La16": [3.03, 3.17, 11.37], "O81": [-4.52, -2.17, 11.24], "O153": [4.44, -1.63, -11.44], "O87": [-5.46, 3.98, 10.56], "La10": [-4.96, -4.77, 10.53], "O195": [3.02, 5.37, 12.17], "La3": [4.19, 5.25, -11.88], "O178": [-5.07, -4.83, 12.97]}}}], "to_add_to_HSE06's_formation_energies_eV": {"with La from amorphous La₂O₃ that is in equilibrium with the element O": 8.48, "with Si from amorphous SiO₂ that is in equilibrium with the element O": -8.58}, "charges_tried_and_not_held": {"HSE06": {"0": "the charge or a change of bonds went elsewhere in the stack"}, "r²SCAN": {"+4": "a hole lay in the stack's own filled states, wholly or in part", "+3": "a hole lay in the stack's own filled states, wholly or in part", "+1": "the charge or a change of bonds went elsewhere in the stack", "0": "the charge or a change of bonds went elsewhere in the stack"}}, "agreement_of_the_functionals": {"formation_energies_of_one_sign": "1 of 1"}, "run_times": ["r²SCAN relaxation in our DFT code (195 atoms): 94 s on 16 vCPUs (AMD EPYC).", "search of the defect's forms with the learned potential PET-MAD, 2 runs (195 atoms): 153 to 164 s each on 16 vCPUs (Intel Xeon).", "r²SCAN single point with a search for lower states in our DFT code (195 atoms): 114 s on 16 vCPUs (AMD EPYC).", "r²SCAN rough single points on the proposed forms in our DFT code, 2 runs (195 atoms): 70 to 265 s each on 16 vCPUs (AMD EPYC 9755).", "r²SCAN relaxation in our DFT code, 10 runs (195 atoms): 13 to 37 s each on one H100.", "relaxations with a learned potential, and not DFT, 2 runs (195 atoms): 6 to 16 s each on one shared H100.", "r²SCAN single point with a search for lower states in our DFT code (195 atoms): 12 s on one H100.", "HSE06 relaxation in our DFT code (195 atoms): 438 s on 16 vCPUs (AMD EPYC).", "HSE06 single point with a search for lower states in our DFT code (195 atoms): 28 s on one H200.", "HSE06 relaxation in our DFT code, 4 runs (195 to 390 atoms): 22 to 85 s each on one H100.", "HSE06 single point with a search for lower states in our DFT code (195 atoms): 31 s on one H100.", "HISS single point with a search for lower states in our DFT code (195 atoms): 44 s on one H100.", "HISS single point with a search for lower states in our DFT code (195 atoms): 43 s on one H200.", "TASK single point with a search for lower states in our DFT code (195 atoms): 12 s on one H100.", "TASK single point with a search for lower states in our DFT code (195 atoms): 116 s on 16 vCPUs (AMD EPYC)."]}